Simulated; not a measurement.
{"formula": "SrAt2·2H2O", "space_group": "C2/c", "property": "refractive index and optical absorption", "method": {"name": "r²SCAN with spin–orbit coupling, by independent particles, with the shift that would give HSE06's gap without the coupling, and without excitons, local fields or phonons", "program": "dft", "known_error": "In our tests it missed 15 measured gaps of compounds of Tl, Pb or Bi by 0.4 eV on average, mostly too low, and eight refractive indices were 4% too high."}, "notes": ["Each transition is smeared by 0.1 eV, which limits how well an onset is placed.", "The remaining notes are on the crystal's structure and ground state.", "Nearly all the compounds of At from which the hull is built are copies of like elements' compounds, so a missing competing phase is likelier than usual.", "Spin–orbit coupling, left out unless a result names it, is strong in At. In our r²SCAN tests it raised four astatides' formation energies by 0.2 eV per At atom, lowered KAtF₄'s by as much, and narrowed the astatides' gaps by up to 0.9 eV.", "The gap in r²SCAN is typically 20 to 30% too narrow, by our tests.", "With spin–orbit coupling a gap in r²SCAN is usually too narrow, so it needn't be nearer the real one than the gap without."], "values": {"refractive_index_at_long_wavelengths": 2.07, "electronic_permittivity": 4.3, "refractive_index_at_589_nm": 2.2, "refractive_index_at_589_nm_by_polarisation": {"nearly perpendicular to the bc plane": 2.17, "at 4° from c": 2.2, "along b": 2.22}, "birefringence_at_long_wavelengths": 0.033, "birefringence_at_589_nm": 0.049, "abbe_number": null, "onset_of_direct_absorption_at_1_per_μm_eV": 2.58, "onset_above_band_gap_eV": 0.25, "onset_of_direct_absorption_at_10_per_μm_eV": 3.95, "direct_absorption_at_589_nm_per_μm": 0, "efficiency_of_an_ideal_solar_cell_0.5_μm_thick_by_direct_absorption_percent": 10.0}, "structure": {"cell": {"a": 11.154, "b": 7.576, "c": 8.418, "beta": 110.93}, "sites": [["Sr", "4e", 0, 0.0906, 0.25], ["O", "8f", 0.0078, 0.1971, 0.947], ["H", "8f", 0.0652, 0.2739, 0.6124], ["H", "8f", 0.0824, 0.2717, 0.9602], ["At", "8f", 0.2039, 0.4763, 0.3411]], "relaxed_in": "r²SCAN", "starting_structure": "a guess, made by putting other elements into a known structure and scaling its cell"}, "ground_state": {"method": "r²SCAN", "program": "dft", "energy_above_hull_meV_per_atom": 0, "magnetic_order": "none"}, "notes_on_the_results": {"notes": ["Every transition is moved up by 0.24 eV, which without the coupling would make the least direct gap 3.09 eV, as in HSE06. The coupling narrows r²SCAN's least direct gap by 0.65 eV, to 2.20 eV, which the shift makes 2.44 eV. It narrows r²SCAN's band gap by 0.65 eV, and the same change turns the 2.98 eV in HSE06 into 2.33 eV.", "Some polarisation reaches 1 per μm at 2.53 eV, and at 3.11 eV all of them do, a spread of 0.58 eV. The first polarisation lies along c and the last perpendicular to the bc plane, 88° apart.", "Up to 9 eV, the mean ε₂, smoothed by 0.1 eV, has peaks of 6.8 at 5.7 eV and 3.9 at 8.2 eV.", "The mean index rises by 0.1382 from 656 to 486 nm, for an Abbe number of 8.7, which doesn't count, since the crystal absorbs at or near those wavelengths.", "Sunlight (AM1.5G) offers 8.5 mA/cm² above the band gap of 2.33 eV, of which a film 500 nm thick on a mirror, with no reflection at its front, absorbs 5.4 by direct transitions. With only the radiative loss of a perfect absorber with that gap, a film's efficiency would be 10.0%.", "Without the coupling, by the same functional and shift, absorption would reach 1 per μm at 3.21 eV, which is 0.23 eV above its band gap of 2.98 eV; the spread between polarisations would be 0.99 eV; the index at 589 nm would be 2.11; the Abbe number would be 16.6; a film's efficiency would be 2.4%."]}, "run_times": {"this_property": ["r²SCAN single point (18 atoms, 30 k-points): 15 s on 4 vCPUs (Intel Xeon).", "HSE06 single point with band energies (18 atoms, 30 k-points, bands at 2 k-points): 37 s on 16 vCPUs (Intel Xeon).", "r²SCAN+SOC single point with band energies (18 atoms, 30 k-points, with a search for the band edges over many further k-points): 6.3 min on 16 vCPUs (Intel Xeon).", "r²SCAN+SOC single point with independent-particle optics (18 atoms, 100 k-points, 800-point k-mesh for the optics, 152 empty bands): 87 min on 16 vCPUs (Intel Xeon).", "r²SCAN single point with independent-particle optics (18 atoms, 100 k-points, 800-point k-mesh for the optics, 76 empty bands): 3.7 min on 16 vCPUs (Intel Xeon).", "r²SCAN single point with independent-particle optics (18 atoms, 48 k-points, 76 empty bands, k·p interpolation between the k-points): 27 min on 4 vCPUs (Intel Xeon).", "Together these used 28 vCPU-hours."]}}